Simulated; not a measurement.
{"formula": "KBeAs", "space_group": "Pnma", "property": "refractive index and optical absorption", "method": {"name": "r²SCAN by independent particles, moved to HSE06's gap, without excitons, local fields, phonons or spin–orbit coupling", "program": "dft", "known_error": "In our tests on 54 crystals with direct gaps over 1.2 eV, it missed the refractive index measured below the gap by 3% on average, while Abbe numbers were about a quarter too high, and absorption near the edge was often only half the measured."}, "notes": ["The onsets share the error of HSE06's gap. In our tests on 150 semiconductors to which it gave 1 to 4 eV, HSE06 missed the measured gap by 0.3 eV on average, and was up to about 1 eV too narrow in ionic ones.", "The remaining notes are on the crystal's structure and ground state.", "The gap in r²SCAN is typically 20 to 30% too narrow, by our tests."], "structure": {"cell": {"a": 6.147, "b": 3.826, "c": 12.464}, "sites": [["K", "4c", 0.0986, 0.25, 0.1592], ["Be", "4c", 0.0657, 0.25, 0.4662], ["As", "4c", 0.3511, 0.25, 0.8885]], "relaxed_in": "r²SCAN", "starting_structure": "a calculated one from the Open Quantum Materials Database"}, "values": {"refractive_index_at_long_wavelengths": 2.42, "electronic_permittivity": 5.87, "refractive_index_at_589_nm": 2.71, "refractive_index_at_589_nm_by_polarisation": {"along a": 2.43, "along b": 3.04, "along c": 2.62}, "birefringence_at_long_wavelengths": 0.391, "birefringence_at_589_nm": 0.609, "abbe_number": null, "onset_of_direct_absorption_at_1_per_μm_eV": 2.84, "onset_above_band_gap_eV": 0.55, "onset_of_direct_absorption_at_10_per_μm_eV": 2.99, "direct_absorption_at_589_nm_per_μm": 0, "efficiency_of_an_ideal_solar_cell_0.5_μm_thick_by_direct_absorption_percent": 8.5}, "ground_state": {"method": "r²SCAN", "program": "dft", "energy_above_hull_meV_per_atom": 0, "magnetic_order": "none"}, "notes_on_the_results": {"notes": ["Every transition is moved up by 0.21 eV, which makes the least direct gap 2.29 eV, as in HSE06. That is also its band gap.", "The transition across r²SCAN's least direct gap, at Γ, is forbidden or nearly so: its Kane energy 2|p|²/m is under 0.01 eV. The first transition at that point whose mean Kane energy is 1 eV or more lies 0.70 eV higher.", "Direct absorption that is under 1 per μm, but can still matter in a thick piece, begins at the least direct gap of 2.29 eV.", "Some polarisation reaches 1 per μm at 2.52 eV, and at 2.99 eV all of them do, a spread of 0.47 eV. By axis, it is first reached at 2.98 eV along a, 2.52 eV along b and 2.99 eV along c.", "Up to 9 eV, the mean ε₂, smoothed by 0.1 eV, has peaks of 8.5 at 3.2 eV, 9.2 at 5.3 eV, 7.9 at 6.0 eV and 7.4 at 6.6 eV.", "The mean index rises by 0.3266 from 656 to 486 nm, for an Abbe number of 5.2, which doesn't count, since the crystal absorbs at or near those wavelengths.", "Sunlight (AM1.5G) offers 9.1 mA/cm² above the band gap of 2.29 eV, of which a film 500 nm thick on a mirror, with no reflection at its front, absorbs 4.7. With only the radiative loss of a perfect absorber with that gap, a film's efficiency would be 8.5%."]}, "run_times": {"this_property": ["HSE06 single point with band energies (12 atoms, 30 k-points, bands at 8 k-points): 20 s on 16 vCPUs (Intel Xeon).", "r²SCAN single point with independent-particle optics (12 atoms, 64 k-points, 106 bands, k·p interpolation between the k-points): 70 s on 4 vCPUs (Intel Xeon).", "r²SCAN single point with independent-particle optics (12 atoms, 64 k-points, 1 k-point for the optics, 22 empty bands): 23 s on 4 vCPUs (Intel Xeon).", "Together these used 12 vCPU-minutes."]}}